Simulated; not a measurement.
{"formula": "Sr2Co2O5", "space_group": "Ima2", "property": "the thermal expansion, the Grüneisen parameter, and the volume and bulk modulus when warm", "method": {"name": "quasi-harmonic phonons, starting from the crystal as relaxed in r²SCAN+U (U = 2.3 eV on Co)", "program": "The DFT code; the learned potential PET-OMat", "settings": {"functional": "PBEsol", "axes": false}, "run_in": "PBEsol", "in_general": "Phonons at a few wavevectors are calculated with the crystal pulled and pushed, after relaxing it in the chosen functional. Grüneisen's relation gives the expansion, at the volume of 0 K. Further anharmonicity and magnetic disorder are left out. For 50 simple crystals at 300 K, PBEsol and r²SCAN were typically 5–10% off measurement, and one time in ten a quarter off (Adachi, 2009; Corruccini and Gniewek, 1961; others). The DFT code gives the forces and stresses. Our own scripts take the compliance and the phonons by finite differences, and sum over the modes. Learned potentials, on structures that they relaxed, usually guide the choice of wavevectors and swelling."}, "caution": "Some of these results are doubtful; see the notes after them.", "values": {"mean_linear_thermal_expansion_at_300_K_by_PBEsol_in_10⁻⁶/K": null, "mean_linear_thermal_expansion_from_300_to_1000_K_by_PBEsol_in_10⁻⁶/K": null, "mean_Grüneisen_parameter_at_300_K_by_PBEsol": null, "thermal_pressure_coefficient_at_300_K_by_PBEsol_in_MPa/K": null, "Reuss_bulk_modulus_at_300_K_by_PBEsol_in_GPa": null, "heat_capacity_at_constant_pressure_at_300_K_by_PBEsol_in_J/(K·mol_of_atoms)": null, "volume_at_300_K_with_vibrations_by_PBEsol_in_Å³_per_atom": null, "mean_linear_thermal_expansion_at_300_K_in_the_full_quasi-harmonic_approximation_by_PBEsol_in_10⁻⁶/K": null, "share_of_the_positive_part_of_the_expansion_at_300_K_that_modes_with_a_negative_Grüneisen_parameter_cancel_by_PBEsol_in_%": null}, "structure": {"cell": {"a": 16.047, "b": 5.494, "c": 5.382}, "sites": [["Sr", "8c", 0.1094, 0.0097, 0], ["Co", "4a", 0, 0, 0.4982], ["Co", "4b", 0.25, 0.5621, 0.037], ["O", "4b", 0.25, 0.6253, 0.3844], ["O", "8c", 0.0048, 0.7486, 0.2496], ["O", "8c", 0.1439, 0.0343, 0.4886]], "relaxed_in": "r²SCAN+U (U = 2.3 eV on Co)", "starting_structure": "a measured one from the Crystallography Open Database"}, "notes_on_the_results": {"notes": ["Thermal expansion, quasi-harmonic to first order, in the DFT code with PBEsol, after relaxing the crystal again in that method, to 12.67 Å³ per atom. Its largest moment there is 2.25 μB, where r²SCAN+U gave 2.77. The expansion isn't settled, since some modes change so steeply with strain that the approximation fails by 300 K, as it does near a soft mode or in a very anharmonic crystal. The mode most at fault lies at 19 cm⁻¹, with 65% of its kinetic energy on Co, and has a Grüneisen parameter of 97.8. Taken at face value it gives a mean linear coefficient of 39.0 × 10⁻⁶/K. The numbers that follow may be far off, and aren't counted as results. The phonons are frozen waves at one special wavevector, in a supercell of 36 atoms, with the crystal pulled and pushed by up to 0.8%. The wavevectors were chosen by the learned potential PET-OMat, which gives 13.2 × 10⁻⁶/K for the mean coefficient, on a structure that the potential relaxed and DFT didn't.", "At 300 K the mean linear coefficient is 39.0 × 10⁻⁶/K. The mean coefficient is 33.0 at 100 K, 37.2 at 200 K and 39.8 at 400 K. By 500 K its mean length has changed by over 1.7%, beyond which this first-order theory isn't trusted. At face value, and if the crystal stays solid, it gives 40.2 at 500 K, 40.6 at 700 K, 40.7 at 1000 K, 40.8 at 1300 K and an average of 40.3 from 300 to 1000 K, which isn't counted as a result. The modes and the stiffness are kept as at 0 K, so a real crystal's coefficient usually rises further when hot.", "At 300 K the coefficient is the mean Grüneisen parameter, 4.38, times the heat capacity, 2.79 J/(K cm³), over three times the bulk modulus, 104.6 GPa by Reuss's bound, all at the volume that zero-point motion gives at 0 K. The first two multiply to the thermal pressure coefficient, by which the pressure rises at fixed volume: 12.24 MPa/K. The full quasi-harmonic approximation, which lets the crystal soften as it swells, runs away by 300 K. Here the full approximation takes each frequency as a straight line in the strain. In our test on seven cubic crystals, a fifth to a third of its rise over the first-order value came from that simplification.", "The lowest third of the modes, at 115 cm⁻¹ on average and with 54% of their kinetic energy on Sr, have a Grüneisen parameter of 9.52, and add 31.9 × 10⁻⁶/K to the mean coefficient. For the middle third (256 cm⁻¹, 62% on O) those are 1.48 and 4.5, and for the highest (466 cm⁻¹, 87% on O) 1.16 and 2.7. Each parameter may be off by 0.4 or more. The electrons add −0.1 × 10⁻⁶/K to the mean coefficient. Modes with a negative Grüneisen parameter cancel under 1% of what the rest adds.", "Zero-point motion changes the static crystal's volume by +0.88%, and warming to 300 K by a further +3.07%, which makes 13.17 Å³ per atom. That takes the bulk modulus from the static crystal's 108.8 GPa to 90.5. The heat capacity at 300 K is 21.5 J/(K·mol of atoms) at constant volume, and 24.8 at constant pressure. Of each, 0.5 is the electrons'.", "The calculated modes' frequencies follow, in cm⁻¹ at the volume of 0 K, with each one's Grüneisen parameter under an even pressure in brackets. At q = (0, 1/2, 1/2): 13 (140), 57 (4.86), 90 (−0.77), 92 (2.50), 97 (2.04), 98 (1.50), 105 (1.66), 113 (1.51), 115 (0.55), 118 (1.57), 124 (0.44), 126 (1.64), 133 (2.54), 138 (1.77), 153 (1.35), 163 (1.11), 169 (1.85), 172 (1.44), 179 (2.27), 183 (1.99), 199 (1.09), 204 (0.78), 211 (1.71), 234 (1.68), 240 (0.93), 252 (1.73), 255 (1.63), 265 (1.56), 267 (1.63), 273 (1.32), 287 (1.57), 287 (1.56), 305 (1.34), 305 (1.27), 327 (0.99), 328 (1.54), 353 (0.98), 353 (0.97), 364 (0.19), 382 (1.12), 386 (0.52), 413 (0.68), 418 (1.26), 429 (1.11), 441 (2.31), 469 (2.61), 488 (1.51), 521 (0.60), 539 (1.56), 541 (2.16), 555 (2.19), 572 (0.54), 577 (0.45), 589 (0.31). Here q is in the reciprocal axes of the conventional cell.", "In DFT the crystal is stable at the wavevectors that were calculated, near the volume that zero-point motion gives it, and hasn't been tested elsewhere. The electrons are smeared by 0.25 eV, which can hide an instability that comes from states near the Fermi level. The crystal is stable throughout the zone in the learned potential PET-OMat, on a structure that the potential relaxed and DFT didn't. Left out are defects, melting and other changes of phase, and any anharmonicity beyond the modes' shift with strain. The spins keep their order at 0 K, so what its loss does to the volume, which makes Invar and other magnets shrink, is left out too."], "on_the_method": {"caveats": ["The full quasi-harmonic approximation, which lets the crystal soften as it swells, runs away by 300 K. Here the full approximation takes each frequency as a straight line in the strain. In our test on seven cubic crystals, a fifth to a third of its rise over the first-order value came from that simplification."]}}, "run_times": {"this_calculation": ["PBEsol single point (18 atoms, 36 k-points, spin-polarised): 73 s on 4 vCPUs (Intel Xeon).", "PBEsol single point, 125 runs (spin-polarised): from 32 s (18 atoms, 189 k-points) to 7.5 min (36 atoms, 72 k-points) on 16 vCPUs, summing to 4.9 h.", "PBEsol relaxation (18 atoms, 147 k-points, spin-polarised, 12 steps): 4.1 min on 16 vCPUs (AMD EPYC).", "The learned potential PET-OMat, relaxation, and quasi-harmonic phonons in supercells (18-atom unit cell): 63 s on 4 vCPUs (Intel Xeon).", "Together these used 79 vCPU-hours."]}}